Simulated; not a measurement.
{"fragment": "CH3C(C)CHC(CH3)CH2O", "formula": "C7H9O", "face": "Ru(10-11)", "about": "Part of a network of reactions for the thermal atomic layer deposition of Ru on itself. The slab was cut from the crystal at rev-vdW-DF2's lattice (a = 2.711, c = 4.276 Å), and is 6.5 Å thick, with its lowest 50% of atoms held. In rev-vdW-DF2 its surface energy is 10% above that of the lowest face that was tried, (0001). In rev-vdW-DF2's tests of this slab with Cl, CO and an adatom, a finer k-mesh than the energies' moved an energy of adsorption by up to 0.02 eV (1.0%), a wider cell (where the site was the same) by 0.008 eV (0.4%), and more held layers by 0.09 eV (4.8%), where the percentages are of those energies' mean size.", "method": "Plane-wave PAW DFT. rev-vdW-DF2 made the structures and vibrations, from starts that learned potentials proposed, and r²SCAN+rVV10, optB88-vdW and RPBE are single points on those structures. optB88-vdW is close kin to rev-vdW-DF2, so their agreement shows little, and RPBE has no dispersion, so it binds large fragments too weakly. A star marks what is adsorbed. Each fragment is alone in its cell on a clean face, where a film that grows is crowded and rough. Energies are electronic, with no zero-point energy unless they say so. The slab is Ru56, with its lowest 28 atoms held, in a cell of 0.93 nm² by 25 Å, with a dipole correction. Its k-mesh is 2×2 shifted for structures and 3×3 for energies, which are extrapolated from a Gaussian smearing of 0.2 eV. Each energy had a search for lower electronic states. rev-vdW-DF2's also tested for a magnet, and the other methods have spin only where it found one. Free molecules and solids were relaxed in rev-vdW-DF2 too, in cells and meshes of their own, and each method has one cutoff for them and the slab. Atoms count as bonded within 1.22 times the sum of their covalent radii plus 0.1 Å, and hollows of different stacking aren't told apart. Wavenumbers are with the slab held still, so by the reduced mass the stretch of a bond to one of its atoms is too low, by up to about half where that atom is much the lighter.", "search": "The learned potential PET-MAD relaxed 112 starts, which were made by docking it at random sites. It then tried 96 changes to the lowest. Another learned potential relaxed 144 more starts. DFT relaxed 5 of the proposed structures.", "known_errors": ["Against 9 binding energies of H, O and small molecules on Ru, Rh and Ir, derived from measurements, the mean absolute error was 0.33 eV (29% of the mean size) in rev-vdW-DF2, 0.49 (43%) in r²SCAN+rVV10, 0.33 (29%) in optB88-vdW and 0.29 (25%) in RPBE. In rev-vdW-DF2, all of them were too strong. RPBE's error is mostly that of NH₃ and two alkanes, which it binds too weakly or not at all. In rev-vdW-DF2, 7 differences between them of over 0.2 eV (0.61 on average) were 25% off, and 100% had the right sign. So rev-vdW-DF2 missed our pass mark (0.2 eV and 25%, with differences under 50% off and 85% right in sign). Trends between faces are barely tested. No measured case had a halogen, a precursor or a large ligand, or was on Mo or a compound.", "A random 75 early fragments were searched again, about three times as hard and from another seed. In rev-vdW-DF2 that found a state over 0.1 eV lower (3% of a mean formation energy) in 6 of them, by at most 0.8 eV. The larger ones among them had had about 50 to 65 starts on PET-MAD, where later ones have 112."], "first_starts_that_became_something_else_on_PET-MAD": {"CH3C(C)CHC(CH3)CHO* + H*": 15, "cyclo[C(CH3)(CHC(C)(CH3))CH2O]*": 5, "cyclo[C(CH3)CH2OCC(CH3)CH]*": 4, "CH3C(C)CHC(CH3)CO* + 2 H*": 3, "others": 1}, "formation_energy_eV": {"reaction": "7 CH4(g) + H2O(g) → CH3C(C)CHC(CH3)CH2O* + 10.5 H2(g)", "rev-vdW-DF2": 4.48, "r²SCAN+rVV10": 4.98, "optB88-vdW": 4.56, "RPBE": 7.63, "range": "3.15 eV, 58% of their mean size (0.50 eV without RPBE)", "signs": "agree"}, "in_rev-vdW-DF2": {"bonded": "C to 4 Ru; C to 1 Ru (×3); O to 2 Ru", "bonds_to_the_slab_Å": {"C1–Ru(s)": [2.04, 2.14, 2.16, 2.4], "C2–Ru(s)": [2.23], "C7–Ru(s)": [2.23], "C9–Ru(s)": [2.21], "O17–Ru(s)": [2.08, 2.11]}, "own_bonds_Å": {"C1–C2": 1.44, "C2–C3": 1.51, "C2–C7": 1.45, "C7–C9": 1.5, "C9–C10": 1.53, "C9–C14": 1.54, "C14–O17": 1.44}, "bader_charge_e": -1.25, "bader_charges_e": {"C1": -0.55, "C2": -0.06, "C3": 0.03, "C7": -0.13, "C9": -0.11, "C10": 0.01, "C14": 0.47, "O17": -0.99}, "work_function_eV": {"clean": 5.2, "with_it": 4.24}, "d_band_centre_of_the_bonded_atoms_when_clean_eV": -1.38, "largest_move_of_a_slab_atom_Å": 0.13, "wavenumbers_cm-1": "96 121 130 167 190 203 244 290 311 323 337 354 395 411 456 485 519 565 617 792 864 879 925 930 940 995 1008 1010 1074 1150 1213 1223 1287 1314 1334 1349 1380 1397 1414 1415 1420 1423 2834 2876 2882 2917 2944 2969 2978 2987 3007", "poses_and_their_eV_above_it_on_the_structures_mesh": [["C to 4 Ru; C to 1 Ru (×3); O to 2 Ru", 0.0], ["C to 4 Ru; C to 1 Ru (×3); O to 2 Ru", 0.07], ["C to 3 Ru; C to 1 Ru (×3); O to 2 Ru", 0.24], ["C to 4 Ru; C to 1 Ru (×2); C to 2 Ru; O to 2 Ru", 0.26]], "structure_Å": "C1 0.00 0.00 0.95; C2 -0.48 -0.79 2.05; C3 0.46 -1.50 3.00; H4 1.47 -1.59 2.57; H5 0.10 -2.51 3.25; H6 0.53 -0.92 3.93; C7 -1.90 -1.06 2.15; H8 -2.12 -1.94 2.78; C9 -3.08 -0.17 1.94; C10 -4.30 -0.77 2.65; H11 -5.24 -0.25 2.38; H12 -4.20 -0.68 3.75; H13 -4.43 -1.84 2.41; C14 -2.91 1.27 2.46; H15 -2.23 1.29 3.33; H16 -3.89 1.68 2.76; O17 -2.36 2.19 1.50; Ru(s) 1.43 -1.49 -0.27; Ru(s) 1.39 1.15 -0.20; Ru(s) -1.20 -1.58 0.10; Ru(s) -1.21 1.32 -0.01; Ru(s) -3.46 -0.17 -0.23; Ru(s) -3.47 2.56 -0.25"}, "run_times": ["a search for a fragment's poses with the learned potential PET-MAD (73 atoms): 449 s on 16 vCPUs (AMD EPYC).", "relaxations with a learned potential, and not DFT (73 atoms): 20 s on one shared H100.", "rev-vdW-DF2 relaxation of a slab, 6 runs (56 to 73 atoms): 27 to 219 s each on 16 vCPUs (AMD EPYC, Intel Xeon).", "rev-vdW-DF2 single point on a slab, with a search for lower electronic states, 3 runs (56 to 73 atoms): 19 to 386 s each on 16 vCPUs (AMD EPYC).", "r²SCAN+rVV10 single point on a slab, with a search for lower electronic states, 2 runs (56 to 73 atoms): 107 to 425 s each on 16 vCPUs (AMD EPYC, Intel Xeon).", "optB88-vdW single point on a slab, with a search for lower electronic states, 2 runs (56 to 73 atoms): 49 to 68 s each on 16 vCPUs (AMD EPYC, Intel Xeon).", "RPBE single point on a slab, with a search for lower electronic states, 2 runs (56 to 73 atoms): 29 to 90 s each on 16 vCPUs (AMD EPYC, Intel Xeon).", "rev-vdW-DF2 force constants of an adsorbate by finite differences in the DFT code, 3 runs (73 atoms): 429 to 838 s each on 16 vCPUs (AMD EPYC, Intel Xeon)."]}